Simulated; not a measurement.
{"formula": "KTlBeBr4", "space_group": "P2_1/m", "property": "refractive index and optical absorption", "method": {"name": "r²SCAN+rVV10 by independent particles, moved to HSE06's gap, without excitons, local fields, phonons or spin–orbit coupling", "program": "dft", "known_error": "In our tests on 54 crystals with direct gaps over 1.2 eV, it missed the refractive index measured below the gap by 3% on average, while Abbe numbers were about a quarter too high, and absorption near the edge was often only half the measured."}, "notes": ["If p, d or f levels of Tl form a band edge, spin–orbit coupling mixes them, which can shrink the spread between polarisations.", "The onsets share the error of HSE06's gap. In our tests on ten halides of Tl or Pb, HSE06 without spin–orbit coupling missed the measured gap by 0.3 eV on average, either way.", "In our tests on five halides of Tl or Pb, HSE06's gap with the coupling was 0.4 to 1.0 eV narrower than the measured one.", "Coordinates of k are in the reciprocal axes of the conventional cell.", "The remaining notes are on the crystal's structure and ground state.", "Without spin–orbit coupling, the gap in r²SCAN+rVV10 of a halide of Tl or Pb is typically about 10% too narrow.", "With spin–orbit coupling a gap in r²SCAN+rVV10 is usually too narrow, so it needn't be nearer the real one than the gap without."], "caution": "Some of these results are doubtful; see the notes after them.", "values": {"refractive_index_at_long_wavelengths": 1.89, "electronic_permittivity": 3.58, "refractive_index_at_589_nm": 1.94, "refractive_index_at_589_nm_by_polarisation": {"nearly perpendicular to the bc plane": 1.92, "along b": 1.94, "at 5° from c": 1.96}, "birefringence_at_long_wavelengths": 0.032, "birefringence_at_589_nm": 0.037, "abbe_number": 27, "onset_of_direct_absorption_at_1_per_μm_eV": 5.29, "onset_above_band_gap_eV": 0.13, "onset_of_direct_absorption_at_10_per_μm_eV": 5.35, "direct_absorption_at_589_nm_per_μm": 0, "efficiency_of_an_ideal_solar_cell_0.5_μm_thick_by_direct_absorption_percent": 0.0}, "structure": {"cell": {"a": 6.687, "b": 7.083, "c": 9.287, "beta": 109.74}, "sites": [["K", "2e", 0.1984, 0.25, 0.0312], ["Tl", "2e", 0.3135, 0.25, 0.5916], ["Be", "2e", 0.8157, 0.25, 0.2218], ["Br", "2e", 0.5911, 0.25, 0.3451], ["Br", "2e", 0.6572, 0.25, 0.9702], ["Br", "4f", -0.0221, 0.5026, 0.716]], "relaxed_in": "r²SCAN+rVV10", "starting_structure": "a calculated one from the Alexandria database"}, "ground_state": {"method": "r²SCAN+rVV10", "program": "dft", "energy_above_hull_meV_per_atom": 0, "magnetic_order": "none"}, "notes_on_the_results": {"notes": ["Every transition is moved up by 0.51 eV, which makes the least direct gap 5.29 eV, as in HSE06. The band gap in HSE06 is 5.16 eV, and without phonons nothing is absorbed between the two.", "The transition across r²SCAN+rVV10's least direct gap, at a point near k = (0, 0.39, 0.49), is allowed: its Kane energy 2|p|²/m is 1.26 eV, as a mean over polarisations. Another strong transition lies only 0.14 eV higher, and isn't counted.", "Some polarisation reaches 1 per μm at 5.29 eV, and at 5.41 eV all of them do, a spread of 0.11 eV. The first polarisation lies at 7° from c and the last nearly perpendicular to the bc plane, 88° apart.", "Up to 12 eV, the mean ε₂, smoothed by 0.1 eV, has peaks of 6.0 at 6.1 eV and 5.1 at 9.4 eV.", "Spin–orbit coupling, which is left out, narrows the least direct gap by 0.54 eV, and may move the onsets by as much."]}, "run_times": {"this_property": ["HSE06 single point with band energies (14 atoms, 18 k-points, bands at 9 k-points): 20 s on 16 vCPUs (Intel Xeon).", "r²SCAN+rVV10 single point with independent-particle optics (14 atoms, 54 k-points, 125 bands, k·p interpolation between the k-points): 1.7 min on 4 vCPUs (Intel Xeon).", "r²SCAN+rVV10 single point with independent-particle optics (14 atoms, 54 k-points, 1 k-point for the optics, 41 empty bands): 59 s on 4 vCPUs (Intel Xeon).", "Together these used 16 vCPU-minutes."]}}